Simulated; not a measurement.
{"formula": "Mn2PdS4", "space_group": "C2/m", "property": "relaxed structure and formation energy", "method": {"name": "r²SCAN", "program": "dft", "known_error": "On magnetic metals in our tests, it missed measured formation enthalpies by 0.08 eV per atom and volumes by 2% on average. Its competing phases and elements may have used any of our builds. Put on one zero, their energies agreed within 0.13 meV per atom in nine of ten, but about one magnetic run in fifty ended in another state."}, "notes": ["A learned potential took the relaxation's first steps, and DFT finished it. No distortion of lower symmetry was looked for, except any that an order of spins or orbitals brings, so the crystal may be unstable against one.", "The hull is built from a list of measured and predicted phases of these elements, in the same method. Most of those were relaxed by a learned potential and then loosely by DFT, which in a few left the potential's cell as it was.", "In our tests the cohesive energies of 22 transition metals missed by 0.4 eV per atom on average, and a compound carries its elements' errors in proportion.", "The states at the Fermi level are averaged over about 0.1 eV.", "A label such as S1 counts that element's sites, in the structure's order.", "Without a U, r²SCAN can turn an insulating sulfide or selenide with moments into a metal, as r²SCAN did GaV₄S₈ in our tests, though most such metals had no gap in HSE06 either.", "r²SCAN can give a metal moments that are too large, or that the real one lacks, and can choose the wrong order."], "values": {"formation_energy_eV_per_atom": -0.721, "energy_above_hull_meV_per_atom": 67, "cohesive_energy_eV_per_atom": 3.92, "band_gap_eV": 0.0, "states_at_fermi_level_per_eV_per_atom": 0.3, "unenhanced_sommerfeld_coefficient_mJ_per_K2_per_mol_of_atoms": 0.7, "density_g_per_cm3": 4.76, "volume_Å3_per_atom": 17.17, "magnetic_order": "antiferromagnetic", "kind_of_order_is_decided_in_this_method": true, "net_moment_μB_per_formula_unit": 0.0, "dimensions_of_bonding": 3, "is_polar": false, "nearest_neighbours_Å": {"Mn–S": 2.4, "Pd–S": 2.42}, "neighbours": {"Mn": "6 S (3 at 2.40, 1 at 2.44 and 2 at 2.49 Å) and 1 Pd at 2.97 Å [MnS₆ octahedron, angles 81 to 96°]", "Pd": "6 S (2 at 2.42 and 4 at 2.56 Å) and 2 Mn at 2.97 Å [PdS₆ octahedron, angles 86 to 94°]", "S1": "3 Mn at 2.40 Å and 1 Pd at 2.42 Å", "S2": "3 Mn (1 at 2.44 and 2 at 2.49 Å) and 2 Pd at 2.56 Å"}, "shortest_distances_of_other_pairs_Å": {"Mn–Mn": 3.22, "Pd–Pd": 3.55}, "lowest_mixture_of_other_formulas": [{"formula": "MnS2", "space_group": "P-3m1", "share_of_atoms": 0.429, "formation_energy_eV_per_atom": -0.782, "structure_is_by_analogy": true}, {"formula": "MnS", "space_group": "F-43m", "share_of_atoms": 0.286, "formation_energy_eV_per_atom": -1.12, "structure_is_from": "the Materials Project"}, {"formula": "PdS", "space_group": "P4_2/m", "share_of_atoms": 0.286, "formation_energy_eV_per_atom": -0.467, "structure_is_from": "the Materials Project"}], "energy_above_that_mixture_meV_per_atom": 67}, "structure": {"cell": {"a": 12.712, "b": 3.545, "c": 5.977, "beta": 116.84}, "sites": [["Mn", "4i", 0.2612, 0, 0.2872], ["Pd", "2a", 0, 0, 0], ["S", "4i", 0.12, 0, 0.4501], ["S", "4i", 0.3575, 0, 0.0136]], "relaxed_in": "r²SCAN", "before_relaxation": {"source": "a calculated one from the Alexandria database", "space_group": "C2/m", "cell": {"a": 12.777, "b": 3.264, "c": 5.607, "beta": 112.89}, "sites": [["Mn", "4i", 0.2567, 0, 0.3122], ["Pd", "2a", 0, 0, 0], ["S", "4i", 0.1212, 0, 0.4671], ["S", "4i", 0.3464, 0, 0.0039]]}}, "notes_on_the_results": {"notes": ["Through its 6 S, Mn shares a face with 1 Pd, edges with 6 Mn, and corners with 6 Pd. Through its 6 S, Pd shares faces with 2 Mn, edges with 2 Pd, and corners with 12 Mn.", "The formation energy is relative to antiferromagnetic δ-Mn (lower in r²SCAN than its usual form), fcc Pd (ferromagnetic in r²SCAN, unlike the real metal; the moments lower that metal by about 10 meV per Pd atom) and orthorhombic S₈.", "Another structure of this formula, one from Alexandria in space group Fd-3m, lies 19 meV per atom below the crystal. That structure has a formation energy of −0.740 eV per atom and 17.8 Å³ per atom, and is listed with 14 atoms in its primitive cell. On its own mesh of k-points, that structure's gap is zero in r²SCAN (a full calculation may find another magnetic order, and a gap that differs by about 1 eV).", "The MnS in the mixture lies 45 meV per atom below its usual form, which is in space group Fm-3m (COD 9008675).", "It has no gap, as the valence and conduction bands overlap, by at least 0.49 eV."]}, "run_times": {"relaxation_and_ground_state": ["The learned potential PET-OMat, first guess at the structure, which DFT may not use (7 atoms): 8 s on 4 vCPUs (AMD EPYC).", "r²SCAN single point (7 atoms, 80 k-points, spin-polarised): 8 s on 4 vCPUs (Intel Xeon).", "r²SCAN single point, 23 runs (spin-polarised): from 7 s (7 atoms, 432 k-points, light settings) to 44 s (14 atoms, 432 k-points) on 16 vCPUs, summing to 5.4 min.", "r²SCAN relaxation, 7 runs (spin-polarised): from 12 s (7 atoms, 384 k-points, 2 steps) to 97 s (14 atoms, 6×6×6 k-mesh, 12 steps) on 16 vCPUs (Intel Xeon), summing to 4.8 min.", "r²SCAN single point (7 atoms, 384 k-points, spin-polarised, light settings): 10 s on 16 vCPUs (AMD EPYC).", "r²SCAN single point with band energies, 3 runs (14 atoms, 432 k-points, spin-polarised): from 39 s (bands at 34 k-points) to 59 s (bands at 278 k-points) on 16 vCPUs (Intel Xeon), summing to 2.4 min.", "Together these used 3.4 vCPU-hours."]}}